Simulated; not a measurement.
{"formula": "I", "space_group": "Cmce", "property": "the gap in a hybrid whose exact exchange follows the crystal's screening at every distance", "method": {"name": "a range-separated dielectric-dependent hybrid, starting from the crystal as relaxed in r²SCAN+rVV10", "program": "dft", "run_in": "DD-RSH-CAM with spin–orbit coupling", "in_general": "DD-RSH-CAM (Chen et al., 2018, Phys. Rev. Materials 2, 073803) has full exact exchange at short range, and at long range a share 1/ε∞, by r²SCAN. Elements beyond Ni bring spin–orbit coupling, except beside some lanthanides. Zero-point motion is omitted. On 37 semiconductors without O or Cu, at measured cells, its mean error was 0.16 eV, and plain HSE06's 0.22. Many oxides' gaps are 0.5 to 1 eV too wide. The DFT code gives the permittivity, the screening and the levels. Our own scripts fit the range, and find the band edges, taking levels between the k-mesh's points from a like hybrid of shorter range."}, "caution": "Some of these results are doubtful; see the notes after them.", "structure": {"cell": {"a": 7.337, "b": 4.545, "c": 9.757}, "sites": [["I", "8f", 0, 0.1622, 0.1207]], "relaxed_in": "r²SCAN+rVV10", "starting_structure": "a measured one from the Crystallography Open Database"}, "values": {"band_gap_by_DD-RSH-CAM_in_eV": 1.52, "excess_of_the_least_direct_gap_over_the_band_gap_by_DD-RSH-CAM_in_eV": 0.37, "electronic_permittivity_by_r²SCAN": 10.81, "inverse_range_of_the_screening_in_Å⁻¹": 1.1}, "notes_on_the_results": {"notes": ["The DFT code calculated the crystal as relaxed in r²SCAN+rVV10, with no atom moved, and made its orbitals self-consistent in the dielectric-dependent hybrid DD-RSH-CAM. Here its share of exact exchange falls from 100% at short range to 9.2% at long range, and the rest is PBE's. The share is half way down when two electrons are 0.43 Å apart.", "The share at long range is the inverse of the electronic permittivity, which by perturbation theory in r²SCAN is 10.8, the mean of the principal values 3.2, 9.5 and 19.7. One share is a rough description of screening that differs so much by direction.", "The inverse range, μ = 1.10 Å⁻¹, is fitted to the screening, as calculated at 688 wavevectors in the random-phase approximation on r²SCAN's bands.", "Band gap in DD-RSH-CAM, with spin–orbit coupling: 1.52 eV, indirect, from the zone-boundary point k = (0.5, 0.5, 0.5) to a point near k = (1, 0.07, 0). The least direct gap is 1.89 eV, at a point near k = (0.17, 0.17, 0). Without the coupling the band gap is 1.74 eV. The change that the coupling makes was found on a coarser k-mesh. Here k is in the reciprocal axes of the conventional cell."]}, "run_times": {"this_calculation": ["r²SCAN DFPT permittivity and Born charges with their ground state (4 atoms, 180 k-points, 320-point k-mesh for the field's response in a reduced basis): 93 s on 16 vCPUs (AMD EPYC).", "RPA@r²SCAN dielectric matrix at one q-point with its ground state (4 atoms, 4 k-points, 679 empty bands, 150 eV screening cutoff): 12 s on 16 vCPUs (AMD EPYC).", "DD-RSH-CAM single point, 2 runs (4 atoms): 26 s (108 k-points) and 38 s (147 k-points) on 16 vCPUs (AMD EPYC).", "DD-RSH-CAM's screened stand-in single point with band energies, 2 runs (4 atoms): 37 s (108 k-points, bands at 7 k-points) and 94 s (147 k-points, bands at 8 k-points) on 16 vCPUs (AMD EPYC).", "r²SCAN+SOC single point with band energies (4 atoms, 48 k-points, with a search for the band edges over many further k-points): 50 s on 16 vCPUs (AMD EPYC).", "DD-RSH-CAM+SOC single point (4 atoms, 108 k-points): 2.5 min on 16 vCPUs (AMD EPYC).", "DD-RSH-CAM's screened stand-in+SOC single point with band energies, 2 runs (4 atoms, 108 k-points): 5.9 min (bands at 1 k-point) and 6.3 min (bands at 3 k-points) on 16 vCPUs (AMD EPYC).", "Together these used 5.5 vCPU-hours."]}}